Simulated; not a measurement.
{"formula": "TlAg2HgF8", "space_group": "F222", "property": "effective masses", "method": {"name": "r²SCAN without spin–orbit coupling or phonons, as the bare bands' conductivity masses, averaged over each edge's carriers at 300 K", "program": "The DFT code and BoltzTraP2 26.3.1"}, "notes": ["A carrier's mass is the harmonic mean over directions.", "The distance to the next band is the least at one k-point, among the states within 0.1 eV of the edge.", "Spin–orbit coupling on its heavy atoms can change the masses markedly.", "The moments are held in their order, which a real crystal may have lost at 300 K. Another order, even of nearly the same energy, can halve or double a heavy mass.", "Values are capped at 50 mₑ. A heavier mass is only rough, and the interpolation's noise can make it far too light.", "The remaining notes are on the crystal's structure and ground state.", "r²SCAN can choose the wrong magnetic order, or give one to a crystal that really has none."], "caution": "Some of these results are doubtful; see the notes after them.", "values": {"electron_mass_mₑ": 9.9, "electron_masses_by_direction_mₑ": {"along c": 5.3, "along a": 9.2, "along b": "over 50"}, "electron_density_of_states_mass_mₑ": 14, "effective_density_of_conduction_states_at_300_K_per_cm3": 1.3e+21, "distance_to_the_next_conduction_band_of_its_spin_eV": 0.03, "hole_mass_mₑ": 44, "hole_masses_by_direction_mₑ": {"along a": 29, "along b": 36, "along c": "over 50"}, "hole_density_of_states_mass_mₑ": 18, "effective_density_of_valence_states_at_300_K_per_cm3": 2e+21, "distance_to_the_next_valence_band_of_its_spin_eV": 0.01}, "structure": {"cell": {"a": 7.674, "b": 8.109, "c": 10.906}, "sites": [["Tl", "4a", 0, 0, 0], ["Ag", "4b", 0, 0, 0.5], ["Ag", "4c", 0.25, 0.25, 0.25], ["Hg", "4d", 0.25, 0.25, 0.75], ["F", "16k", 0.0425, 0.2417, 0.1197], ["F", "16k", 0.2296, 0.0359, 0.88]], "relaxed_in": "r²SCAN", "starting_structure": "a calculated one from the Alexandria database"}, "ground_state": {"method": "r²SCAN", "program": "dft", "energy_above_hull_meV_per_atom": 11, "magnetic_order": "antiferromagnetic", "kind_of_order_is_decided_in_this_method": false}, "notes_on_the_results": {"notes": ["Electrons: 5.33 mₑ along c, 9.17 along a and 210 along b, with a harmonic mean of 9.95. Their density-of-states mass, with all bands and valleys, is 13.6 mₑ. At the edge's own wavevector, the next band of its spin lies 1.03 eV higher. Among the states within 0.1 eV of the edge, that vertical distance falls to about 0.03 eV.", "Holes: 28.9 mₑ along a, 36.2 along b and 180 along c, with a harmonic mean of 44.2. Their density-of-states mass, with all bands and valleys, is 18.4 mₑ. At the edge's own wavevector, the next band of its spin lies 0.07 eV lower. Among the states within 0.1 eV of the edge, that vertical distance falls to about 0.01 eV.", "The gap of these bands, 0.46 eV, is well under HSE06's, 1.56, so their edges may be other states than the real ones, or have other shapes.", "The magnetic cell is twice as large as the crystal's primitive cell. That folds the bands, so the next band can be the same one, brought from another wavevector.", "The remaining notes are on the crystal's structure and ground state.", "The crystal's relaxation began in space group I-4m2 with 12 atoms in the primitive cell, and didn't keep that symmetry.", "The magnetic order is undecided, since the states that were compared may fill their orbitals differently.", "Against the structure on which the magnetic orders were first compared, the lowest one's relaxation strains the crystal by up to 4.4% and shifts atoms by up to 0.34 Å.", "Without a U, the gap in r²SCAN of a compound with moments on an open d shell can be several times too narrow."], "on_the_method": {"known_error": "We have no test on magnets or on bands as narrow as its electrons' and holes', whose masses depend strongly on the functional, and whose real carriers often hop as small polarons."}}, "run_times": {"this_property": ["r²SCAN single point with band energies, 5 runs (24 atoms, 300 k-points, spin-polarised): from 99 s (bands at 60 k-points) to 5.9 min (bands at 320 k-points) on 16 vCPUs, summing to 16 min.", "BoltzTraP2, band interpolation and Boltzmann transport (24 atoms, 16 bands, 408 irreducible k-points): 6 s on 4 vCPUs (AMD EPYC).", "Together these used 4.3 vCPU-hours."]}}